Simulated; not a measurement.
{"formula": "La2YRh", "space_group": "Cmcm", "property": "Bader charges", "method": {"name": "r²SCAN, with Bader's analysis of the density", "program": "our DFT code", "known_error": "In our tests on over 100 crystals, our DFT code's and VASP's mean charges of an element differed by 0.01 e in the median, and by about 0.3 e at most, in perchlorates, where our DFT code's match a calculation with all the electrons."}, "notes": ["A Bader charge is not an oxidation state: in a salt it's usually smaller, and in an alloy it also counts how the atoms share the space.", "Our own script averages the atoms' charges, and gives any maximum of the density on a bond between two like atoms of a non-metal or metalloid to those atoms.", "Electrons between the atoms, as in an electride, count as an atom's unless the density has a maximum there."], "caution": "The crystal's structure or ground state is in some doubt; see the notes after the results.", "values": {"mean_charges_e": {"La": 0.6, "Y": 0.95, "Rh": -2.14}, "mean_basin_volumes_Å3": {"La": 31.0, "Y": 25.7, "Rh": 32.4}}, "structure": {"cell": {"a": 3.904, "b": 11.978, "c": 10.276}, "sites": [["La", "8f", 0, 0.1386, 0.07], ["Y", "4c", 0, 0.4089, 0.25], ["Rh", "4c", 0, 0.7249, 0.25]], "relaxed_in": "r²SCAN", "starting_structure": "a calculated one from the Alexandria database"}, "ground_state": {"method": "r²SCAN", "program": "our DFT code", "energy_above_hull_meV_per_atom": 61, "magnetic_order": "ferromagnetic", "kind_of_order_is_decided_in_this_method": false}, "notes_on_the_results": {"notes": ["The remaining notes are on the crystal's structure and ground state.", "Another structure of this formula, one from Alexandria in space group Pnma, lies 39 meV per atom below the crystal.", "The magnetic order is undecided, since a rougher run with opposed spins, which are slight within the atomic spheres, ended near or below parallel spins and wasn't followed up. DFT often gives a metal weak moments that the real one lacks, so this one's may not be real."]}, "run_times": {"this_property": ["Our DFT code, r²SCAN single point with Bader charges (8 atoms, 432 k-points, spin-polarised): 27 s on 16 vCPUs (AMD EPYC)."]}}